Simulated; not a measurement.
{"formula": "Fe2V3Sb(PO4)6", "space_group": "P1", "property": "magnetic ground state among collinear orders", "method": {"name": "r²SCAN+U (U = 2.5 eV on Fe and 1 eV on V)", "program": "dft", "known_error": "On oxides and halides with a U in our tests, it told rightly whether a magnet has a net moment or is an antiferromagnet in 158 of 184, missed measured ordered moments by 0.3 μB on average, and gave an order to 10 of 11 that really have none. Its competing phases and elements may have used any of our builds. Put on one zero, their energies agreed within 0.13 meV per atom in nine of ten, but about one magnetic run in fifty ended in another state."}, "notes": ["The moments are spins alone, and a site's is that within a sphere whose radius is about 0.4 of its atom's shortest bond.", "A label such as Fe2 counts that element's sites, in the structure's order.", "The values with spin–orbit coupling rest on a further run, with no atom moved and the spins started along c. All the others leave it out.", "In our tests on oxides, the gap in r²SCAN with a U missed measured ones by 0.5 eV on average, and was about as often too wide as too narrow.", "With a U, an order of the d orbitals can distort a crystal far more than it really does."], "caution": "Some of these results are doubtful; see the notes after them.", "structure": {"cell": {"a": 8.454, "b": 8.574, "c": 8.583, "alpha": 119.86, "beta": 119.5, "gamma": 90.09}, "sites": [["Fe", "1a", 0, 0, 0], ["Fe", "1a", 0.4958, 0.5071, 0.0103], ["V", "1a", 0.1444, 0.8586, 0.7174], ["V", "1a", 0.3573, 0.6413, 0.2842], ["V", "1a", 0.8583, 0.1419, 0.281], ["Sb", "1a", 0.6437, 0.3573, 0.7144], ["P", "1a", 0.047, 0.5431, 0.7881], ["P", "1a", 0.2481, 0.0388, 0.4968], ["P", "1a", 0.4549, 0.2468, 0.2043], ["P", "1a", 0.5461, 0.7521, 0.7893], ["P", "1a", 0.7555, 0.9563, 0.5003], ["P", "1a", 0.9592, 0.4594, 0.2095], ["O", "1a", 0.0599, 0.739, 0.8265], ["O", "1a", 0.0922, 0.0639, 0.3249], ["O", "1a", 0.1094, 0.4955, 0.1735], ["O", "1a", 0.1942, 0.0109, 0.6267], ["O", "1a", 0.2405, 0.555, 0.9643], ["O", "1a", 0.2568, 0.0919, 0.0368], ["O", "1a", 0.317, 0.8878, 0.3842], ["O", "1a", 0.3896, 0.811, 0.8192], ["O", "1a", 0.4153, 0.2413, 0.6797], ["O", "1a", 0.4469, 0.4138, 0.1811], ["O", "1a", 0.4944, 0.3113, 0.4289], ["O", "1a", 0.5051, 0.6824, 0.5707], ["O", "1a", 0.5609, 0.5842, 0.8242], ["O", "1a", 0.5895, 0.7656, 0.3239], ["O", "1a", 0.6103, 0.1782, 0.1812], ["O", "1a", 0.6906, 0.1168, 0.6251], ["O", "1a", 0.7457, 0.9066, 0.9669], ["O", "1a", 0.7544, 0.4394, 0.0223], ["O", "1a", 0.8175, 0.0027, 0.3881], ["O", "1a", 0.8876, 0.5099, 0.8225], ["O", "1a", 0.913, 0.9421, 0.6812], ["O", "1a", 0.9376, 0.2627, 0.1703], ["O", "1a", 0.9885, 0.617, 0.4178], ["O", "1a", 0.9965, 0.3867, 0.5687]], "relaxed_in": "r²SCAN+U (U = 2.5 eV on Fe and 1 eV on V)", "starting_structure": "a calculated one from the Materials Project"}, "values": {"magnetic_order": "ferrimagnetic", "kind_of_order_is_decided_in_this_method": false, "net_moment_μB_per_formula_unit": 2.0, "magnetisation_T": 0.053, "site_moments_μB": {"Fe2": 3.49, "Fe1": -3.52, "V2": -1.51, "V1": 1.53, "V3": 1.51}, "with_spin_orbit": {"sizes_of_spin_moments_μB": {"Fe": 3.5, "V": 1.51}, "net_spin_moment_μB_per_formula_unit": 2.0}, "without_it_on_the_same_k_points": {"sizes_of_spin_moments_μB": {"Fe": 3.5, "V": 1.51}, "net_spin_moment_μB_per_formula_unit": 2.0}, "list_of_orders": [{"order": "spins opposed in all of the Fe2–V2 pairs at 2.87 Å, all of the Fe2–V1 pairs at 4.94 Å, half of the Fe1–V2 pairs at 4.97 Å, half of the Fe2–V3 pairs at 4.98 Å and all of the Fe2–V1 pairs at 5.00 Å", "energy_meV_per_magnetic_atom": -2.5}, {"order": "spins opposed in all of the Fe2–V2 pairs at 2.87 Å, none of the Fe2–V1 pairs at 4.94 Å, half of the Fe1–V2 pairs at 4.97 Å, half of the Fe2–V3 pairs at 4.98 Å and all of the Fe2–V1 pairs at 5.00 Å", "energy_meV_per_magnetic_atom": -2.4}, {"order": "spins opposed in all of the Fe2–V2 pairs at 2.87 Å, all of the Fe2–V1 pairs at 4.94 Å, all of the Fe1–V2 pairs at 4.97 Å, none of the Fe2–V3 pairs at 4.98 Å and all of the Fe2–V1 pairs at 5.00 Å", "energy_meV_per_magnetic_atom": -2.4}, {"order": "the ground state's order (spins opposed in all of the Fe2–V2 pairs at 2.87 Å, none of the Fe2–V1 pairs at 4.94 Å, none of the Fe1–V2 pairs at 4.97 Å, none of the Fe2–V3 pairs at 4.98 Å and none of the Fe2–V1 pairs at 5.00 Å)", "energy_meV_per_magnetic_atom": -1.9}, {"order": "Fe opposed to V (spins opposed in all of the Fe2–V2 pairs at 2.87 Å, all of the Fe2–V1 pairs at 4.94 Å, all of the Fe1–V2 pairs at 4.97 Å, all of the Fe2–V3 pairs at 4.98 Å and all of the Fe2–V1 pairs at 5.00 Å)", "energy_meV_per_magnetic_atom": -1.8}, {"order": "parallel spins", "energy_meV_per_magnetic_atom": 0}]}, "ground_state": {"method": "r²SCAN+U", "program": "dft", "energy_above_hull_meV_per_atom": 31}, "notes_on_the_results": {"notes": ["By their coarse meshes of k-points, the list's energies can be several meV off.", "The crystal's relaxation began in space group R3 with 36 atoms in the primitive cell, and didn't keep that symmetry.", "The magnetic order is undecided, since the lowest states are too close to rank with confidence. One of them has opposed spins and no net moment, and the values are for another. Spins are opposed in all of the Fe2–V2 pairs at 2.87 Å and in all of the Fe1–V3 pairs at 2.94 Å.", "No state is clearly lower than this one, of those found from 44 collinear starts. The list's distances and energies, per Fe or V atom, are from rougher runs with fewer k-points, on the structure relaxed from parallel spins. With the two compared states relaxed and with the full k-points, this state lies 2.5 meV per Fe or V atom below parallel spins. The list leaves out further states, from −2.3 up.", "The electrons with a U may settle in several states, and this is the lowest that a search found in this cell. The orbitals with a U have less symmetry than the starting structure, and the atoms were free to follow. A run that starts from free atoms' orbitals, with high parallel spins, ends instead in a metal. That lies 30 meV per atom above the lowest state that a search of the orbitals finds, with both on a starting guess that a learned potential had relaxed and DFT hadn't."]}}